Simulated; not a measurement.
{"formula": "Bi2S2BrCl", "space_group": "Pmm2", "property": "effective masses", "method": {"name": "r²SCAN+rVV10 without spin–orbit coupling or phonons, as the bare bands' conductivity masses, averaged over each edge's carriers at 300 K", "program": "The DFT code and BoltzTraP2 26.3.1", "known_error": "Without spin–orbit coupling, masses in compounds of Tl, Pb, Bi, Po or At can be far off, and in our tests on two lead chalcogenides were about four times the measured ones or more."}, "notes": ["The layers lie in the ab plane.", "A carrier's mass is the harmonic mean over directions.", "The distance to the next band is the least at one k-point, among the states within 0.1 eV of the edge.", "Spin–orbit coupling on its heavy atoms can change the masses markedly.", "Coordinates of k are in the reciprocal axes of the conventional cell.", "The remaining notes are on the crystal's structure and ground state.", "Without spin–orbit coupling, the gap in r²SCAN+rVV10 of a compound of Pb, Bi or Po can be far wider than the real one, as it is in PbTe and Bi₂Te₃.", "With spin–orbit coupling a gap in r²SCAN+rVV10 is usually too narrow, so it needn't be nearer the real one than the gap without."], "caution": "The crystal's structure or ground state is in some doubt; see the notes after the results.", "structure": {"cell": {"a": 4.106, "b": 5.537, "c": 7.663}, "sites": [["Bi", "1a", 0, 0, 0], ["Bi", "1d", 0.5, 0.5, 0.3125], ["S", "1b", 0, 0.5, 0.0653], ["S", "1c", 0.5, 0, 0.2482], ["Br", "1b", 0, 0.5, 0.579], ["Cl", "1c", 0.5, 0, 0.7574]], "relaxed_in": "r²SCAN+rVV10", "starting_structure": "a calculated one, made by putting other elements into a structure from the Materials Project or the Crystallography Open Database and relaxing it with the learned potential PET-OMat"}, "values": {"electron_mass_mₑ": 0.27, "electron_masses_by_direction_mₑ": {"along b": 0.1, "along a": 0.93, "along c": 1.8}, "electron_mass_within_layers_mₑ": 0.19, "electron_density_of_states_mass_mₑ": 0.92, "effective_density_of_conduction_states_at_300_K_per_cm3": 2.2e+19, "conduction_bottom_at": "zone-boundary point k = (0.5, 0.5, 0)", "distance_to_the_next_conduction_band_eV": 0.01, "hole_mass_mₑ": 0.95, "hole_masses_by_direction_mₑ": {"along a": 0.57, "along c": 1.1, "along b": 1.9}, "hole_mass_within_layers_mₑ": 0.88, "hole_density_of_states_mass_mₑ": 1.7, "effective_density_of_valence_states_at_300_K_per_cm3": 5.7e+19, "valence_top_at": "near k = (0.25, 0, 0.49)", "distance_to_the_next_valence_band_eV": 0.26}, "ground_state": {"method": "r²SCAN+rVV10", "program": "dft", "energy_above_hull_meV_per_atom": 61, "magnetic_order": "none"}, "notes_on_the_results": {"notes": ["The remaining notes are on the crystal's structure and ground state.", "The crystal's relaxation moved far from the starting structure."]}, "run_times": {"this_property": ["r²SCAN+rVV10 single point with band energies, 2 runs (6 atoms, 48 k-points): 6 s (bands at 1 k-point) and 13 s (bands at 64 k-points) on 4 vCPUs (Intel Xeon).", "r²SCAN+rVV10 single point with band energies, 5 runs (6 atoms, 48 k-points): from 10 s (bands at 250 k-points) to 21 s (bands at 284 k-points) on 16 vCPUs (Intel Xeon), summing to 74 s.", "BoltzTraP2, band interpolation and Boltzmann transport (6 atoms, 4 bands, 817 irreducible k-points): 27 s on 4 vCPUs (AMD EPYC).", "Together these used 23 vCPU-minutes."]}}